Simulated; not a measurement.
{"step": "H2* → 2 H*", "covered_by": "CH3*, 12 in the cell, or 8.2 a nm²", "face": "θ-CuAl₂(001)", "about": "Part of a network of reactions for the thermal atomic layer deposition of CuAl2 on itself. The slab was cut from the crystal at rev-vdW-DF2's lattice (a = 6.044, c = 4.870 Å), and is 7.1 Å thick, with its lowest 55% of atoms held and Al outermost. In rev-vdW-DF2 it had the lowest surface energy of 29 endings of 9 low-index faces that aren't polar, each in its smallest cell, at chemical potentials midway between those of the film's equilibria with its two neighbouring solids. In rev-vdW-DF2's tests of this slab with Cl, CO and an adatom, a finer k-mesh than the energies' moved an energy of adsorption by up to 0.07 eV (5.8%), a wider cell (where the site was the same) by 0.02 eV (1.8%), and more held layers by 0.10 eV (8.0%), where the percentages are of those energies' mean size. The film is taken to be this form of the crystal, though it may grow in another, or be amorphous.", "method": "Plane-wave PAW DFT in our DFT code. rev-vdW-DF2 made the structures and vibrations, from starts that learned potentials proposed, and r²SCAN+rVV10, optB88-vdW and RPBE are single points on those structures. optB88-vdW is close kin to rev-vdW-DF2, so their agreement shows little. RPBE has no dispersion, so it binds large fragments too weakly, to the slab and to each other. A star marks what is adsorbed. Energies are electronic, with no zero-point energy unless they say so. PET-MAD ran with D3 dispersion. The slab is Al64Cu24, with its lowest 48 atoms held, in a cell of 1.46 nm² by 25 Å, with a dipole correction. Its k-mesh is 3×3 for structures and 3×3 for energies, which are extrapolated from a Gaussian smearing of 0.2 eV. Each energy had a search for lower electronic states. rev-vdW-DF2's also tested for a magnet, and the other methods have spin only where it found one. In a bond or a structure the slab's atoms are marked (s) and the layer's (l), and z is from the slab's highest atom under the layer alone. Atoms count as bonded within 1.22 times the sum of their covalent radii plus 0.1 Å, and hollows of different stacking aren't told apart. Wavenumbers are with the slab held still, so by the reduced mass the stretch of a bond to one of its atoms is too low, by up to about half where that atom is much the lighter. The layer is held still too, so the stretch of a heavy atom's bond to one of its light atoms can be several times too low. The layer's copies are spectators, and whatever the equation names is added to them. Every structure has that same count, which stay whole on the slab but are arranged anew, and its energy is taken against the layer alone, as its own search arranged it, which needn't be the lowest way. What is added can squeeze the spectators into the rest of a small cell, which can cost more than on a wide face at this coverage. Only a metal atom that is added, bare or in a complex, may bond to spectators, and not if one of its ligands is their like. Any other bond to one counts as another species, and so as another step. Whether such a layer would form, or last at a process's temperature, isn't tested here. Each reactant and product is at its lowest found, in a cell of its own with the whole layer. But H2* was sought by landing the free molecule, so a lower form may lie behind a barrier. A path may pass through such a form, and the values still count from the given one.", "the_layer_alone_in_rev-vdW-DF2": {"copies_by_their_bonds": {"C to 1 Al": 12}}, "search": "The learned potential PET-MAD began 18 scans and 40 guesses with the bonds half made, tried tops in 96 further arrangements of the spectators, and refined the lowest. DFT tried 3 of its lowest paths, and a lower one may exist. Moves between sites, of the spectators too, are taken to be faster than the step.", "known_errors": ["Against 15 barriers of small molecules on Ru, Rh, Ir and NiAl, derived from measurements (three are those of functionals that match molecular beams, one of them RPBE), the mean absolute error was 0.41 eV (46% of the mean size) in rev-vdW-DF2, 0.50 (55%) in r²SCAN+rVV10, 0.35 (39%) in optB88-vdW and 0.16 (18%) in RPBE. On average rev-vdW-DF2 put the 7 from the gas 0.56 eV (77%) too low, the 5 splittings on the surface 0.29 eV (31%) too low and the 3 recombinations 0.28 eV (22%) too high. In rev-vdW-DF2, 29 differences between them of over 0.2 eV (0.87 on average) were 58% off, and 86% had the right sign. So rev-vdW-DF2 missed our pass mark (0.2 eV and 25%, with differences under 50% off and 85% right in sign). RPBE met it. Trends between faces are barely tested. No measured case had a halogen, a precursor or a large ligand, or was on Mo or a silicide.", "That check is of clean faces. Among spectators only two values were checked, water's binding among O on Ru and CO's barrier to burning among O on Rh (with 0.44 of a layer, against the measured 0.5), and the mean absolute error was 0.18 eV (20% of the mean size) in rev-vdW-DF2, 0.33 (37%) in r²SCAN+rVV10, 0.18 (21%) in optB88-vdW and 0.27 (30%) in RPBE. These are too few for a pass.", "A lower arrangement may exist. A fragment that is no step's reactant has seldom had such a start.", "Of 161 random states and tops on covered faces, a search twice as long from another seed found one lower by over 0.1 eV for 29 (18%), by 1.12 eV at most, and only a higher one for 25. It found one for 1 of the 2 that had none.", "In 14 random cases with no spin in the narrower cells, VASP's r²SCAN+rVV10 gave the saddles' heights over their two ends within 0.008 eV of this program's on average (1.0% of their mean size), and 0.04 eV at worst."], "outcome": "The top is a saddle that was converged on DFT's forces, with a negative curvature along its mode. DFT relaxations from its two sides gave the structures before and after it. Those could stop at 0.05 eV/Å, so either may be a shelf and no true minimum.", "top_above_the_reactants_eV": {"covered": {"rev-vdW-DF2": 0.94, "r²SCAN+rVV10": 0.94, "optB88-vdW": 1.0, "RPBE": 1.13, "range": "0.19 eV, 19% of their mean size (0.06 eV without RPBE)"}, "clean": {"rev-vdW-DF2": 0.63, "r²SCAN+rVV10": 0.56, "optB88-vdW": 0.68, "RPBE": 0.73}}, "top_above_the_free_molecule_eV": {"covered": {"rev-vdW-DF2": 0.88, "r²SCAN+rVV10": 0.89, "optB88-vdW": 0.92, "RPBE": 1.14, "range": "0.26 eV, 27% of their mean size (0.04 eV without RPBE)", "signs": "agree"}, "clean": {"rev-vdW-DF2": 0.58, "r²SCAN+rVV10": 0.51, "optB88-vdW": 0.61, "RPBE": 0.74}}, "top_above_the_products_eV": {"covered": {"rev-vdW-DF2": 1.23, "r²SCAN+rVV10": 1.19, "optB88-vdW": 1.37, "RPBE": 1.14, "range": "0.23 eV, 19% of their mean size (0.18 eV without RPBE)"}, "clean": {"rev-vdW-DF2": 0.76, "r²SCAN+rVV10": 0.66, "optB88-vdW": 0.9, "RPBE": 0.81}}, "reaction_energy_eV": {"covered": {"rev-vdW-DF2": -0.29, "r²SCAN+rVV10": -0.25, "optB88-vdW": -0.38, "RPBE": -0.02, "range": "0.36 eV, 153% of their mean size (0.13 eV without RPBE)", "signs": "too near zero to tell"}, "clean": {"rev-vdW-DF2": -0.13, "r²SCAN+rVV10": -0.1, "optB88-vdW": -0.22, "RPBE": -0.07}}, "rise_of_the_top_from_the_clean_face_eV": {"rev-vdW-DF2": 0.3, "r²SCAN+rVV10": 0.38, "optB88-vdW": 0.31, "RPBE": 0.4, "range": "0.10 eV, 29% of their mean size (0.08 eV without RPBE)", "signs": "agree"}, "rates": {"about": "By transition-state theory, at kT/h over the highest in free energy of the top and the two sides, with no tunnelling, diffusion or count of equivalent paths. Where two fragments meet, a constant is per site, and is to be multiplied by both coverages. The adsorbate's atoms vibrate harmonically on a rigid slab, with imaginary modes and those under 50 cm⁻¹ raised to that, which understates the entropy of what is loosely bound. They leave out the layer's own vibrations and the entropy of its arrangements.", "°C": [200, 300, 400], "forward": {"rev-vdW-DF2_zero_point_change_to_the_top_eV": -0.05, "rev-vdW-DF2_prefactor_over_the_top_at_300_°C_per_s": "2.1e+10", "log10_rate_constant_per_s": {"rev-vdW-DF2": [1.0, 2.5, 3.5], "r²SCAN+rVV10": [0.9, 2.4, 3.5], "optB88-vdW": [0.3, 2.0, 3.1], "RPBE": [-1.0, 0.8, 2.1], "range": [2.0, 1.7, 1.4], "range_without_RPBE": [0.7, 0.5, 0.4]}}, "backward": {"rev-vdW-DF2_zero_point_change_to_the_top_eV": -0.09, "rev-vdW-DF2_prefactor_over_the_top_at_300_°C_per_s": "8.1e+12", "log10_rate_constant_per_s": {"rev-vdW-DF2": [0.8, 2.9, 4.5], "r²SCAN+rVV10": [1.2, 3.2, 4.7], "optB88-vdW": [-0.8, 1.7, 3.4], "RPBE": [1.7, 3.7, 5.1], "range": [2.5, 2.0, 1.7], "range_without_RPBE": [2.0, 1.5, 1.3]}}, "from_the_gas": {"about": "Of an ideal gas that is trapped at every collision, and then either leaves or takes this step, on 15 sites a nm². It assumes a free way to where the path begins, which may be a ready hole in the layer, so the real chance may be orders of magnitude lower.", "collisions_per_site_and_s_at_10_Pa": [57000.0, 52000.0, 48000.0], "log10_chance_per_collision_if_the_way_in_is_free": {"rev-vdW-DF2": [-10.8, -9.2, -8.1], "r²SCAN+rVV10": [-10.9, -9.3, -8.2], "optB88-vdW": [-11.2, -9.6, -8.4], "RPBE": [-13.6, -11.5, -10.1], "range": [2.8, 2.3, 2.0], "range_without_RPBE": [0.4, 0.4, 0.3]}}}, "in_rev-vdW-DF2": {"apart": {"H2*": "it lies clear of the slab", "H*": "H to 2 Al"}, "along_the_path": {"before": {"eV_against_the_top_on_the_structures_mesh": -0.18, "parting_H1–H2_Å": 0.8, "bonded": "no bond to the slab"}, "top": {"eV_against_the_top_on_the_structures_mesh": 0.0, "parting_H1–H2_Å": 1.0, "bonded": "H to 1 Al; H to 2 Al"}, "after": {"eV_against_the_top_on_the_structures_mesh": -0.7, "parting_H1–H2_Å": 2.36, "bonded": "H to 1 Al and 1 Cu; H to 2 Al"}}, "at_the_top": {"bonds_to_the_slab_Å": {"H1–Al(s)": [1.86], "H2–Al(s)": [1.93, 1.98]}, "own_bonds_Å": {"H1–H2": 1.0}, "bader_charge_e": -0.67, "bader_charges_e": {"H1": -0.23, "H2": -0.44}, "work_function_eV": {"the_layer_alone": 4.59, "with_it": 4.61}, "wavenumbers_cm-1": "393i 460 762 808 1010 1113", "to_the_nearest_spectators_Å": ["H2–C(l) 2.83", "H2–C(l) 2.90", "H2–C(l) 3.45"], "structure_Å": "H1 0.00 0.00 -0.56; H2 -0.91 -0.14 -0.16; Al(s) 0.28 -1.69 0.15; Al(s) -2.35 1.14 0.01; C(l) 0.54 -1.16 2.05; C(l) -2.17 1.36 1.98; C(l) -2.70 -2.17 1.96"}}, "notes_on_the_results": {"doubts": ["The top, with the layer, moves an atom of the slab by about 1.0 Å, so it doesn't simply lie on the face as that was cut."]}, "run_times": ["a search for a fragment's layers with the learned potential PET-MAD (168 atoms): 4,429 s on 16 vCPUs (AMD EPYC).", "anneals by molecular dynamics, and relaxations with a learned potential, and not DFT (136 atoms): 114 s on one shared H100.", "relaxations with a learned potential, and not DFT (136 atoms): 2 s on one shared H100.", "rev-vdW-DF2 relaxation of a slab in our DFT code, 5 runs (136 atoms): 111 to 312 s each on 16 vCPUs (AMD EPYC, Intel Xeon).", "rev-vdW-DF2 single point on a slab in our DFT code, with a search for lower electronic states, 4 runs (136 to 138 atoms): 80 to 678 s each on 16 vCPUs (AMD EPYC, Intel Xeon).", "a search for a fragment's poses with the learned potential PET-MAD (90 atoms): 139 s on 16 vCPUs (AMD EPYC).", "a search for a step's saddles with the learned potential PET-MAD, 2 runs (90 to 138 atoms): 840 to 3,160 s each on 16 vCPUs (AMD EPYC).", "a search for a fragment's poses among spectators with the learned potential PET-MAD (138 atoms): 595 s on 16 vCPUs (Intel Xeon).", "rev-vdW-DF2 search for a saddle and its ends in our DFT code, with the learned potential PET-MAD choosing the steps (138 atoms): 1,306 s on 16 vCPUs (AMD EPYC).", "r²SCAN+rVV10 single point on a slab in our DFT code, with a search for lower electronic states, 2 runs (136 to 138 atoms): 230 to 261 s each on 16 vCPUs (AMD EPYC, Intel Xeon).", "optB88-vdW single point on a slab in our DFT code, with a search for lower electronic states, 2 runs (136 to 138 atoms): 89 to 111 s each on 16 vCPUs (Intel Xeon).", "RPBE single point on a slab in our DFT code, with a search for lower electronic states, 2 runs (136 to 138 atoms): 55 to 56 s each on 16 vCPUs (AMD EPYC, Intel Xeon).", "rev-vdW-DF2 force constants of an adsorbate by finite differences in our DFT code (138 atoms): 225 s on 16 vCPUs (AMD EPYC)."]}